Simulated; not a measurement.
{"formula": "Mn2TiSe6", "space_group": "C2/m", "property": "dielectric response", "method": {"name": "PBEsol+U (U = 3.9 eV on Mn) perturbation theory, at 0 K", "program": "dft", "known_error": "In our tests of PBEsol on magnetic insulators, nearly all with a U, the electronic permittivity was typically 17% above the measured one (17 crystals, whose mean errors ran from 5 to 40%), and the static one typically 15% off, mostly too high, and at worst by about 43% (19, many measured at room temperature), but no tested crystal was made of layers or chains."}, "notes": ["HSE06, or a U, can also open a gap in a crystal that is really a metal, and an insulator's response then doesn't apply to it.", "The remaining notes are on the crystal's structure and ground state.", "r²SCAN+rVV10 can give a metal moments that are too large, or that the real one lacks, and can choose the wrong order."], "caution": "The crystal's structure or ground state is in some doubt; see the notes after the results.", "structure": {"cell": {"a": 15.709, "b": 3.538, "c": 7.42, "beta": 107.02}, "sites": [["Mn", "4i", 0.3351, 0, 0.6704], ["Ti", "2a", 0, 0, 0], ["Se", "4i", 0.1697, 0, 0.0986], ["Se", "4i", 0.1705, 0, 0.5658], ["Se", "4i", 0.5001, 0, 0.7528]], "relaxed_in": "r²SCAN+rVV10", "starting_structure": "a calculated one from the Alexandria database"}, "values": {"static_permittivity": null, "electronic_permittivity": null, "ionic_permittivity": null, "refractive_index": null, "principal_refractive_indices": null, "birefringence": null, "reflectance_below_the_gap": null, "electronic_polarisability_Å3_per_formula_unit": null, "static_permittivity_tensor": null, "electronic_permittivity_tensor": null, "born_charges_e": null, "infrared_active_frequencies_cm-1": null, "permittivity_that_each_adds": null, "other_optical_frequencies_cm-1": null, "highest_polar_longitudinal_frequency_cm-1": null}, "ground_state": {"method": "r²SCAN+rVV10", "program": "dft", "energy_above_hull_meV_per_atom": 17, "magnetic_order": "antiferromagnetic"}, "notes_on_the_results": {"notes": ["No permittivity is given. In r²SCAN+rVV10 the gap is under 0.3 eV, so the crystal was relaxed again in PBEsol+U, with a U of 3.9 eV on Mn. These results are for that crystal, and the structure that is given is the one from which it began. The new cell is 1.6% smaller. In PBEsol+U the crystal has no gap, so it screens a steady field completely.", "The crystal has no gap in r²SCAN+rVV10, and a separate run found one of 0.11 eV in HSE06.", "The remaining notes are on the crystal's structure and ground state.", "The ground state's bands, in r²SCAN+rVV10, touch or overlap only slightly, and that functional can close a real gap."]}, "run_times": {"this_property": ["r²SCAN+U+rVV10 single point, 6 runs (18 atoms, 24 k-points, spin-polarised): 11 to 24 s each on 16 vCPUs, summing to 2.0 min.", "r²SCAN+U+rVV10 single point, 6 runs (18 atoms, 15 k-points, spin-polarised, light settings): 19 to 34 s each on 4 vCPUs (AMD EPYC), summing to 2.6 min.", "r²SCAN+U+rVV10 search for the lowest filling of the orbitals, 2 runs (18 atoms, 8 k-points, spin-polarised, light settings): 38 s to 2.1 min each on 4 vCPUs (AMD EPYC).", "r²SCAN+U+rVV10 relaxation, 2 runs (18 atoms, spin-polarised): 76 s (108 k-points, 8 steps) and 2.1 min (240 k-points, 6 steps) on 16 vCPUs (AMD EPYC).", "PBEsol+U single point, 8 runs (18 atoms, spin-polarised): from 9 s (18 k-points, light settings) to 63 s (24 k-points) on 4 vCPUs (AMD EPYC), summing to 5.3 min.", "PBEsol+U search for the lowest filling of the orbitals, 2 runs (18 atoms, 8 k-points, spin-polarised, light settings): 6 to 53 s each on 4 vCPUs (AMD EPYC).", "PBEsol+U relaxation, 3 runs (18 atoms, spin-polarised): from 58 s (120 k-points, 6 steps) to 81 s (216 k-points, 4 steps) on 16 vCPUs (AMD EPYC), summing to 3.5 min.", "PBEsol+U single point with band energies (18 atoms, 216 k-points, bands at 183 k-points, spin-polarised): 85 s on 16 vCPUs (AMD EPYC).", "Together these used 3.5 vCPU-hours."]}}